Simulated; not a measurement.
{"formula": "Ga2V2O7", "space_group": "C2/c", "property": "surface energy and band edges", "of": {"face": "(0 0 1)", "termination": "half a plane of O, with V at 0.52 Å beneath it as cut"}, "method": {"name": "r²SCAN+U (U = 1 eV on V) on a slab", "program": "dft"}, "notes": ["The cut leaves half of one plane on each side, and a face that ends in a whole plane can have very different values.", "The cut breaks 11.2 V–O (1.77 to 1.90 Å) bonds per nm², for the two new faces together.", "In the slab, the orbitals that have a U started from the crystal's own filling. The free atoms were slightly shaken. The outer ions' other fillings weren't searched, and one may lie lower.", "The slab is bare and stoichiometric. A learned potential (PET-OMat) chose its cut and starting positions, from which r²SCAN+U relaxed it.", "The remaining notes are on the crystal's structure and ground state.", "r²SCAN+U can choose the wrong magnetic order, or give one to a crystal that really has none.", "A U can give moments to a compound with one d electron that really has none, as it does the metal SrVO₃, and VO₂, whose ions really pair."], "caution": "Some of these results are doubtful; see the notes after them.", "values": {"surface_energy_J_per_m2": null, "ionisation_energy_eV": null, "electron_affinity_eV": null}, "structure": {"cell": {"a": 6.426, "b": 8.319, "c": 10.155, "beta": 105.02}, "sites": [["Ga", "8f", 0.0394, 0.1777, 0.4899], ["V", "8f", 0.2394, 0.4756, 0.1973], ["O", "4e", 0, 0.4998, 0.25], ["O", "8f", 0.053, 0.0263, 0.6313], ["O", "8f", 0.1882, 0.2969, 0.1085], ["O", "8f", 0.2231, 0.3423, 0.5915]], "relaxed_in": "r²SCAN+U (U = 1 eV on V)", "starting_structure": "a calculated one from the Alexandria database", "slab": {"atoms": 88, "thickness_A": 19.6, "surface_cell": {"a": 6.43, "b": 8.32, "gamma": 90.0}}}, "ground_state": {"method": "r²SCAN+U", "program": "dft", "energy_above_hull_meV_per_atom": 77, "magnetic_order": "ferromagnetic", "kind_of_order_is_decided_in_this_method": false}, "notes_on_the_results": {"notes": ["The slab, or the cell that it's set against, may not have kept the crystal's state of spins and orbitals. So its figures are unreliable, and none is given as a value.", "The remaining notes are on the crystal's structure and ground state.", "The magnetic order is undecided, since the lowest states are too close to rank with confidence.", "The gap depends on the order: in r²SCAN+U and on the same k-points, another state, with opposed spins and no net moment, has a gap that is 0.25 eV wider."], "on_the_method": {"known_error": "None applies, since it gives no value."}}, "run_times": {"this_property": ["The learned potential PET-OMat, first guess at the structure, which DFT may not use (22 atoms): 8 s on 4 vCPUs (AMD EPYC).", "The learned potential PET-OMat, screening and relaxations of candidate slabs, 4 runs: from 3.6 min (at most 96 atoms, 1 face) to 11 min (at most 96 atoms, 13 faces) on 16 vCPUs (AMD EPYC), summing to 23 min.", "r²SCAN+U relaxation in a fixed cell, 11 runs (spin-polarised): from 74 s (22 atoms, 126 k-points, 6 steps) to 15 min (88 atoms, 12 k-points, cell with vacuum, 20 steps) on 16 vCPUs (AMD EPYC), summing to 76 min.", "r²SCAN+U single point, 14 runs (spin-polarised): from 17 s (22 atoms, 144 k-points) to 23 min (66 atoms, 121 k-points, cell with vacuum) on 16 vCPUs (AMD EPYC), summing to 59 min.", "r²SCAN+U single point with band energies, 3 runs (spin-polarised): from 15 s (22 atoms, 75 k-points, bands at 1 k-point) to 11 min (66 atoms, 121 k-points, bands at 38 k-points, cell with vacuum) on 16 vCPUs (AMD EPYC), summing to 22 min.", "r²SCAN+U single point with band energies (22 atoms, 30 k-points, bands at 1 k-point, spin-polarised): 17 s on 4 vCPUs (AMD EPYC).", "HSE06 single point with band energies (22 atoms, 30 k-points, bands at 4 k-points, spin-polarised): 60 s on 16 vCPUs (AMD EPYC).", "HSE06 single point (88 atoms, 4 k-points, spin-polarised, cell with vacuum): 1.9 h on 32 vCPUs (AMD EPYC).", "r²SCAN+U relaxation in a fixed cell, unconverged (66 atoms, 15 k-points, spin-polarised, cell with vacuum, 50 steps): 26 min on 16 vCPUs (AMD EPYC).", "Together these used 115 vCPU-hours.", "These runs were for 4 cuts of its faces together."]}}